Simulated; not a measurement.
{"formula": "Sc2CoGe2", "space_group": "C2/m", "property": "magnetic moments under pressure", "method": {"name": "r²SCAN, from cells of slightly less and more volume with the shape and atoms relaxed, at 0 K", "program": "dft", "known_error": "In our tests of r²SCAN on three strongly magnetic metals, the net moment's fall with pressure was within 12% of the measured one in two of them, but three times too small in YFe₂, and in 29 crystals whose d ln m/d ln V was 1 or more, another meta-GGA found no magnetic order in half, and typically differed by a factor of two in the rest."}, "notes": ["The remaining notes are on the crystal's structure and ground state.", "r²SCAN puts the magnetic metals Cr, Fe and Co too low in energy beside many of their compounds, so one that has been made can seem unstable, most of all where that element is among its competing phases.", "r²SCAN can give a metal moments that are too large, or that the real one lacks, and can choose the wrong order."], "values": {"log_moment_slope_with_log_volume": 2.37, "hydrostatic_bulk_modulus_GPa": 111}, "structure": {"cell": {"a": 9.941, "b": 4.045, "c": 9.596, "beta": 118.3}, "sites": [["Sc", "4i", 0.0066, 0, 0.333], ["Sc", "4i", 0.1815, 0, 0.1046], ["Co", "4i", 0.2756, 0, 0.6312], ["Ge", "4i", 0.3514, 0, 0.4261], ["Ge", "4i", 0.4808, 0, 0.1257]], "relaxed_in": "r²SCAN", "starting_structure": "a calculated one from the Materials Project"}, "ground_state": {"method": "r²SCAN", "program": "dft", "energy_above_hull_meV_per_atom": 12, "magnetic_order": "antiferromagnetic"}, "notes_on_the_results": {"notes": ["With 2% less and more volume (steps of 0.02 in ln V), and the shape and atoms relaxed, in the same magnetic order, the pressure changes by +2.31 and −2.12 GPa, which is a bulk modulus of 111 GPa. Each 1% of volume changes a by 0.34%, b by 0.32% and c by 0.37%, and the angles too.", "The integral of the spin density's size, which is 0.30 μB per atom, changes by −4.81% when squeezed and by +4.66% when stretched, so d ln m/d ln V is 2.37."]}, "run_times": {"this_property": ["r²SCAN relaxation in a fixed cell, 7 runs (20 atoms, 270 k-points, spin-polarised): from 33 s (2 steps) to 3.5 min (4 steps) on 16 vCPUs, summing to 11 min."]}}